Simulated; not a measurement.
{"formula": "AgNpO2(SeO3)", "space_group": "P2_1/c", "property": "magnetic ground state among collinear orders", "method": {"name": "r²SCAN+U (U = 1 eV on Np)", "program": "dft", "known_error": "Our tests don't give its error for the magnetic order of a compound of Np or Pu, and it can choose the wrong order, or give one to a crystal that really has none."}, "notes": ["The moments are spins alone, and a site's is that within a sphere whose radius is about 0.4 of its atom's shortest bond.", "A label such as O3 counts that element's sites, in the structure's order.", "The values with spin–orbit coupling rest on a further run, with no atom moved and the spins started along c. All the others leave it out. A small change in an actinide's spin doesn't show that the coupling matters little.", "A real form can lie above another if it is made at high pressure or temperature. DFT can also misrank two forms, as r²SCAN puts rutile above anatase, and hcp Co above bcc.", "The moments on neptunium are the spins alone, without the orbital moment, which opposes the spin and is usually as large or larger. The real moments on neptunium, and their order, may be quite different, or they may vanish.", "With spin–orbit coupling a gap in r²SCAN+U is usually too narrow, so it needn't be nearer the real one than the gap without."], "caution": "Some of these results are doubtful; see the notes after them.", "structure": {"cell": {"a": 4.321, "b": 9.638, "c": 11.871, "beta": 105.08}, "sites": [["Ag", "4e", 0.1066, 0.1064, 0.4091], ["Np", "4e", 0.4935, 0.1595, 0.7417], ["Se", "4e", 0.1717, 0.5842, 0.3896], ["O", "4e", 0.0175, 0.0423, 0.7892], ["O", "4e", 0.0355, 0.7307, 0.312], ["O", "4e", 0.3857, 0.0657, 0.6003], ["O", "4e", 0.4006, 0.7524, 0.617], ["O", "4e", 0.4621, 0.0861, 0.1389]], "relaxed_in": "r²SCAN+U (U = 1 eV on Np)", "starting_structure": "a measured one from the Crystallography Open Database"}, "values": {"magnetic_order": "antiferromagnetic", "kind_of_order_is_decided_in_this_method": false, "net_moment_μB_per_formula_unit": 0.0, "site_moments_μB": {"Np": [1.61, -1.61], "O3": [0.09, -0.09], "O4": [0.09, -0.09]}, "with_spin_orbit": {"sizes_of_spin_moments_μB": {"Np": 1.52}}, "without_it_on_the_same_k_points": {"sizes_of_spin_moments_μB": {"Np": 1.61}}, "list_of_orders": [{"order": "the ground state's order (spins opposed in none of the Np–Np pairs at 4.32 Å, none at 4.82 Å, all at 6.19 Å, none at 6.48 Å and all at 6.52 Å)", "energy_meV_per_magnetic_atom": -0.6}, {"order": "spins opposed in none of the Np–Np pairs at 4.32 Å, all at 4.82 Å, none at 6.19 Å, all at 6.48 Å and all at 6.52 Å", "energy_meV_per_magnetic_atom": -0.5}, {"order": "spins opposed in none of the Np–Np pairs at 4.32 Å, half at 4.82 Å, half at 6.19 Å, half at 6.48 Å and all at 6.52 Å", "energy_meV_per_magnetic_atom": -0.5}, {"order": "spins opposed in none of the Np–Np pairs at 4.32 Å, all at 4.82 Å, all at 6.19 Å, all at 6.48 Å and none at 6.52 Å", "energy_meV_per_magnetic_atom": -0.5}, {"order": "parallel spins", "energy_meV_per_magnetic_atom": 0}, {"order": "spins opposed in all of the Np–Np pairs at 4.32 Å, all at 4.82 Å, all at 6.19 Å, none at 6.48 Å and none at 6.52 Å", "energy_meV_per_magnetic_atom": 0.4}]}, "ground_state": {"method": "r²SCAN+U", "program": "dft", "energy_above_hull_meV_per_atom": 14}, "notes_on_the_results": {"notes": ["By their coarse meshes of k-points, the list's energies can be several meV off.", "The crystal lies 14 meV per atom above another structure of this formula, a measured one (COD 4313777) in space group P-1.", "The magnetic order is undecided, since the lowest states are too close to rank with confidence. One of them has a net moment of 1.0 μB per formula unit, and the values are for another. Spins are parallel out to 4.82 Å, and opposed in all of the Np–Np pairs at 6.19 Å and in none at 6.48 Å. The spins form alternating (001) layers, 5.7 Å apart.", "This is the lowest state found from 15 collinear starts. The list's distances and energies, per Np, are from rougher runs with fewer k-points, on the structure relaxed from parallel spins. With the full k-points, and relaxed only where that promised a gain, this state lies 0.6 meV per Np below parallel spins. Relaxing this order promised next to no gain, so its structure is the one to which the parallel start relaxed. In the rougher runs, an opposed order at +0.4 meV per Np has a gap in r²SCAN+U that is 0.07 eV wider than parallel spins'. The list leaves out further states, from −0.4 up.", "The electrons with a U may settle in several states, and this is the lowest that a search found in this cell.", "The ground state's band edges weren't searched for again with spin–orbit coupling, so its gap with that may be too wide."]}}